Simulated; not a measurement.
{"formula": "MnS", "space_group": "P4/nmm", "property": "the elastic constants, and the bulk, shear and Young's moduli", "method": {"name": "small strains, starting from the crystal as relaxed in AM05", "program": "VASP 6.6.1", "run_in": "AM05", "as_run": ["VASP strained the relaxed crystal, in AM05."], "in_general": "The cell is strained slightly along each independent direction, its atoms are relaxed, and the elastic constants are read from the stresses, in the ground state's own method and magnetic order. The moduli are Hill's means for a dense polycrystal at 0 K. They say how a perfect crystal gives at first, and nothing of when it yields or breaks. Our DFT code, VASP or ABINIT gives the forces and stresses, and our own scripts fit the constants to them. Outside our DFT code they also relax the atoms, and they correct VASP's stress for its cutoff.", "caveats": ["The ground state's runs didn't search the filling of the open d or f shell, so a state of lower energy, perhaps with a gap, may have been missed."]}, "notes": ["VASP strained the relaxed crystal, in AM05."], "structure": {"origin_choice": 2, "cell": {"a": 3.26, "c": 9.387}, "sites": [["Mn", "2c", 0.25, 0.25, 0.0818], ["S", "2c", 0.25, 0.25, 0.8436]], "relaxed_in": "AM05", "starting_structure": "a measured one from the Crystallography Open Database"}, "values": {"bulk_modulus_in_GPa": null, "shear_modulus_in_GPa": null, "Young's_modulus_in_GPa": null}, "notes_on_the_results": {"notes": ["Stiffness: no result. A strained cell's calculation didn't finish."]}, "run_times": {"this_calculation": ["The learned potential PET-OMat, finite-difference Hessian to precondition DFT's relaxation (8 atoms): 9 s on 4 vCPUs (AMD EPYC).", "VASP, AM05 relaxation in a fixed cell for the elastic constants, unfinished (8 atoms, 1,764 k-points, spin-polarised): 6.0 h on 16 vCPUs (AMD EPYC).", "Together these used 96 vCPU-hours."]}}